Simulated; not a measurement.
{"formula": "KBiVCl6", "space_group": "P-31c", "property": "band gap", "method": {"name": "HSE06, without phonons or spin–orbit coupling, but for the values that name the coupling", "program": "dft", "known_error": "In our tests on 44 magnetic insulators of 3d metals, HSE06 missed the measured gap, mostly an edge of absorption, by 0.7 eV on average, and was usually too wide."}, "notes": ["Excitations within a partly filled d shell can absorb light far below this gap.", "That is with the moments along c, and is only an estimate, since a magnet's band edges may be other states in the two methods.", "The remaining notes are on the crystal's structure and ground state.", "r²SCAN+U+rVV10 can choose the wrong magnetic order, or give one to a crystal that really has none."], "caution": "The crystal's structure or ground state is in some doubt; see the notes after the results.", "values": {"band_gap_eV": 3.15, "gap_type": "direct", "valence_top_at": "Γ", "conduction_bottom_at": "Γ", "least_direct_gap_eV": 3.15, "band_gap_with_spin_orbit_eV": 2.16, "sizes_of_the_largest_moments_within_atomic_spheres_μB": {"V": 2.51}}, "structure": {"cell": {"a": 6.778, "c": 13.124}, "sites": [["K", "2b", 0, 0, 0], ["Bi", "2c", "1/3", "2/3", 0.25], ["V", "2d", "2/3", "1/3", 0.25], ["Cl", "12i", 0.0242, 0.379, 0.6376]], "relaxed_in": "r²SCAN+U+rVV10 (U = 1 eV on V)", "starting_structure": "a calculated one from the Alexandria database"}, "ground_state": {"method": "r²SCAN+U+rVV10", "program": "dft", "energy_above_hull_meV_per_atom": 27, "band_gap_eV": 2.46, "band_gap_with_spin_orbit_eV": 1.47, "magnetic_order": "ferromagnetic", "kind_of_order_is_decided_in_this_method": false}, "notes_on_the_results": {"notes": ["Both edges belong to the majority spin.", "The gap with spin–orbit coupling is HSE06's, less the 0.99 eV that the coupling takes from the gap in r²SCAN+U+rVV10 on this structure.", "The remaining notes are on the crystal's structure and ground state.", "The magnetic order is undecided, since the lowest states are too close to rank with confidence.", "The gap depends on the order: in r²SCAN+U+rVV10 and on the same k-points, another state, with opposed spins and no net moment, has a gap that is 0.06 eV wider."]}, "run_times": {"this_property": ["HSE06 single point with band energies (18 atoms, 18 k-points, bands at 4 k-points, spin-polarised): 1.7 min on 16 vCPUs (Intel Xeon)."]}}